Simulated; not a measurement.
{"formula": "MnH2Se2", "space_group": "C2/m", "property": "electric field gradients and quadrupole couplings", "method": {"name": "r²SCAN+rVV10", "program": "dft", "known_error": "In our tests on 74 crystals, none a known magnet or with a U, 83 quadrupole couplings lay typically 10% from the measured ones, but small ones can be far off, and in four salts with nearly degenerate d orbitals Fe's Mössbauer splittings were mostly 1.6 to 3 times too large."}, "notes": ["The gradients are for atoms at rest. Vzz is the tensor's principal value of largest size. A coupling is the size of eQVzz/h, for the isotope's tabulated quadrupole moment Q (Stone, IAEA, INDC(NDS)-0833, 2021).", "The gradients are those of the magnetic state, whose order, uneven filling of the orbitals or slight distortion can give a site a gradient or an asymmetry that the structure's symmetry forbids. Where it makes a site's atoms differ, the largest is given. An NQR line leaves out the hyperfine field of that order, which would split it.", "Our tests had no ²H.", "The remaining notes are on the crystal's structure and ground state.", "r²SCAN+rVV10 can give a metal moments that are too large, or that the real one lacks, and can choose the wrong order."], "caution": "Some of these results are doubtful; see the notes after them.", "values": {"sites": {"Mn": {"Vzz_1e21_V_per_m2": 0.18, "asymmetry": 0.1, "Vzz_axis": "at 53° to its shortest bond (to Se)", "isotope": "55Mn", "quadrupole_coupling_size_MHz": 1.41, "highest_NQR_line_MHz": 0.423}, "H": {"Vzz_1e21_V_per_m2": 3.23, "asymmetry": 0.0, "isotope": "2H", "quadrupole_coupling_size_MHz": 0.223, "highest_NQR_line_MHz": 0.167}, "Se": {"Vzz_1e21_V_per_m2": -4.04, "asymmetry": 0.0}}}, "structure": {"cell": {"a": 6.112, "b": 3.532, "c": 8.641, "beta": 90.95}, "sites": [["Mn", "2a", 0, 0, 0], ["H", "4i", 0.0453, 0, 0.5294], ["Se", "4i", 0.3297, 0, 0.8378]], "relaxed_in": "r²SCAN+rVV10", "starting_structure": "a calculated one from the Alexandria database"}, "ground_state": {"method": "r²SCAN+rVV10", "program": "dft", "energy_above_hull_meV_per_atom": 23, "magnetic_order": "ferromagnetic", "kind_of_order_is_decided_in_this_method": false}, "notes_on_the_results": {"notes": ["By Löwdin's projections, Mn's d orbitals hold 5.43 electrons, and dxy + dx²−y² − (dxz + dyz)/2 − dz² is +0.02, with z along the axis of Vzz. These counts move charge from anions to cations, so they compare only between sites with like neighbours, and to about 0.03 electron. A positive imbalance makes Vzz more positive, but uneven p orbitals, which aren't counted, often outweigh it.", "At H and Se, a coarser mesh of k-points may change the gradient by up to a quarter, or by 0.04 × 10²¹ V/m² where it is small.", "The remaining notes are on the crystal's structure and ground state.", "The magnetic order is undecided, since the lowest states are too close to rank with confidence.", "The ground state's bands, in r²SCAN+rVV10, touch or overlap only slightly, and that functional can close a real gap."]}, "run_times": {"this_property": ["r²SCAN+rVV10 single point with electric field gradients, 2 runs (5 atoms, spin-polarised): 37 s (4,232 k-points) and 51 s (1,944 k-points) on 16 vCPUs.", "r²SCAN+rVV10 single point (5 atoms, 960 k-points, spin-polarised): 32 s on 16 vCPUs (Intel Xeon).", "Together these used 32 vCPU-minutes."]}}